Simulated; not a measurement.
{"formula": "La6SnO12", "space_group": "P-1", "property": "magnetic ground state among collinear orders", "method": {"name": "r²SCAN", "program": "dft", "known_error": "On oxides and halides that come out as metals without a U in our tests, it told rightly whether a magnet has a net moment or is an antiferromagnet in 25 of 44, and gave moments to 32 of 38 that have no magnetic order. Its competing phases and elements may have used any of our builds. Put on one zero, their energies agreed within 0.13 meV per atom in nine of ten, but about one magnetic run in fifty ended in another state."}, "notes": ["The moments are spins alone, and a site's is that within a sphere whose radius is about 0.4 of its atom's shortest bond.", "A label such as O5 counts that element's sites, in the structure's order.", "The values with spin–orbit coupling rest on a further run, with no atom moved and the spins started along c. All the others leave it out.", "r²SCAN can give a metal moments that are too large, or that the real one lacks, and can choose the wrong order."], "caution": "Some of these results are doubtful; see the notes after them.", "values": {"magnetic_order": "ferromagnetic", "kind_of_order_is_decided_in_this_method": true, "net_moment_μB_per_formula_unit": 2.0, "magnetisation_T": 0.075, "site_moments_μB": {"O5": 0.05, "O6": 0.06, "O3": 0.46, "O2": 0.17, "O4": 0.24}, "spin_polarisation_at_fermi_level_percent": -99, "whole_band_gap_of_the_insulating_spin_eV": 4.6, "with_spin_orbit": {"sizes_of_spin_moments_μB": {"O": {"from": 0.01, "to": 0.46}}, "net_spin_moment_μB_per_formula_unit": 1.99}, "without_it_on_the_same_k_points": {"sizes_of_spin_moments_μB": {"O": {"from": 0.01, "to": 0.46}}, "net_spin_moment_μB_per_formula_unit": 2.0}, "list_of_orders_from_another_structure_or_filling": [{"order": "parallel spins", "energy_meV_per_magnetic_atom": 0}, {"order": "spins opposed in 1/3 of the O–O pairs at 2.90 Å and all at 4.78 Å (0.2 μB on only 1/3 of the O)", "energy_meV_per_magnetic_atom": 25}, {"order": "spins opposed in all of the O–O pairs at 4.78 Å (0.2 μB on only 1/6 of the O)", "energy_meV_per_magnetic_atom": 26}, {"order": "spins opposed in all of the O–O pairs at 2.90 Å and all at 4.78 Å", "energy_meV_per_magnetic_atom": 27}]}, "structure": {"cell": {"a": 6.751, "b": 6.876, "c": 6.976, "alpha": 98.77, "beta": 101.66, "gamma": 96.58}, "sites": [["La", "2i", 0.1485, 0.6087, 0.2816], ["La", "2i", 0.2964, 0.1346, 0.5983], ["La", "2i", 0.3887, 0.7028, 0.8574], ["Sn", "1a", 0, 0, 0], ["O", "2i", 0.0428, 0.7016, 0.9369], ["O", "2i", 0.0597, 0.9579, 0.2951], ["O", "2i", 0.1539, 0.4405, 0.5751], ["O", "2i", 0.2991, 0.0621, 0.9538], ["O", "2i", 0.4122, 0.8216, 0.5606], ["O", "2i", 0.4565, 0.5988, 0.1802]], "relaxed_in": "r²SCAN", "starting_structure": "a calculated one from the Alexandria database"}, "ground_state": {"method": "r²SCAN", "program": "dft", "energy_above_hull_meV_per_atom": 99}, "notes_on_the_results": {"notes": ["By their coarse meshes of k-points, the list's energies can be several meV off.", "The runs in the list of orders had another structure, spin state or filling of the orbitals than the ground state, so their energies don't measure the coupling of its spins.", "The polarisation is averaged over about 0.1 eV, and is negative since it favours the minority spin.", "The crystal's relaxation began in space group R-3 with 19 atoms in the primitive cell, and didn't keep that symmetry.", "This is the lowest state found from ten collinear starts. The list's distances and energies, per magnetic atom, are from rougher runs with fewer k-points, on the structure to which parallel spins first relaxed. With the two compared states relaxed and with the full k-points, the best other state (spins opposed in half of the pairs at 3.04 Å and all at 4.78 Å) lies 8.5 meV per magnetic atom higher. The list leaves out the state without moments, which lies at +41. The atoms that count as magnetic here are 1/3 of the O.", "Parallel spins end 30 meV per magnetic atom lower from a later start than from their first one, which may come from another structure, other moments or another filling of the orbitals.", "It is a half-metal, with its gap in the majority spin. The crystal's carriers and moments are those of holes in its anions' p bands. A functional without exact exchange spreads such holes too far, and so can a hybrid on the same symmetric structure. A real crystal would probably trap them, on single anions or in bonds between two, and not be a magnetic metal."]}}